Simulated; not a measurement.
{"step": "CHC(O)CHCO* + O* → CC(O)CHCO* + OH*", "face": "Rh(100)", "about": "Part of a network of reactions for the thermal atomic layer deposition of Rh on itself. The slab was cut from the crystal at rev-vdW-DF2's lattice (a = 3.811 Å), and is 7.6 Å thick, with its lowest 60% of atoms held. In rev-vdW-DF2 its surface energy is 14% above that of the lowest face that was tried, (111). In rev-vdW-DF2's tests of this slab with Cl, CO and an adatom, a finer k-mesh than the energies' moved an energy of adsorption by up to 0.01 eV (0.6%), a wider cell (where the site was the same) by 0.007 eV (0.4%), and more held layers by 0.02 eV (1.1%), where the percentages are of those energies' mean size.", "method": "Plane-wave PAW DFT in our DFT code. rev-vdW-DF2 made the structures and vibrations, from starts that learned potentials proposed, and r²SCAN+rVV10, optB88-vdW and RPBE are single points on those structures. optB88-vdW is close kin to rev-vdW-DF2, so their agreement shows little, and RPBE has no dispersion, so it binds large fragments too weakly. A star marks what is adsorbed. Each fragment is alone in its cell on a clean face, where a film that grows is crowded and rough. Energies are electronic, with no zero-point energy unless they say so. The slab is Rh80, with its lowest 48 atoms held, in a cell of 1.16 nm² by 25 Å, with a dipole correction. Its k-mesh is 2×2 shifted for structures and 3×3 for energies, which are extrapolated from a Gaussian smearing of 0.2 eV. Each energy had a search for lower electronic states. rev-vdW-DF2's also tested for a magnet, and the other methods have spin only where it found one. Wavenumbers are with the slab held still, so by the reduced mass the stretch of a bond to one of its atoms is too low, by up to about half where that atom is much the lighter. Reactants and products are each at their lowest found, and apart, from runs that aren't among those timed here. Atoms count as bonded within 1.22 times the sum of their covalent radii plus 0.1 Å, and hollows of different stacking aren't told apart.", "search": "The learned potential PET-MAD began 18 scans and 40 guesses with the bonds half made, and refined the lowest, which it also tried at 24 other places. Another learned potential climbed from 32 copies of the lowest tops. DFT tried 3 of the lowest paths, and a lower one may exist. Moves between sites and conformers are taken to be faster than the step. One calculator jumped between all these structures, which is the likely cause of any warning on its trajectory's energy.", "known_errors": ["Against 15 barriers of small molecules on Ru, Rh, Ir and NiAl, derived from measurements (three are those of functionals that match molecular beams, one of them RPBE), the mean absolute error was 0.41 eV (46% of the mean size) in rev-vdW-DF2, 0.50 (55%) in r²SCAN+rVV10, 0.35 (39%) in optB88-vdW and 0.16 (18%) in RPBE. On average rev-vdW-DF2 put the 7 from the gas 0.56 eV (77%) too low, the 5 splittings on the surface 0.29 eV (31%) too low and the 3 recombinations 0.28 eV (22%) too high. In rev-vdW-DF2, 29 differences between them of over 0.2 eV (0.87 on average) were 58% off, and 86% had the right sign. So rev-vdW-DF2 missed our pass mark (0.2 eV and 25%, with differences under 50% off and 85% right in sign). RPBE met it. Trends between faces are barely tested. No measured case had a halogen, a precursor or a large ligand, or was on Mo or a silicide.", "A random 162 steps were searched again on PET-MAD alone, about three times as hard and from another seed. In rev-vdW-DF2 its top was over 0.1 eV lower (about 14% of a typical barrier) in 24, and that much higher in 11. Only 10 of the lower ones were converged saddles that lead to the products, and those were at most 0.5 eV lower.", "As a test of the program alone, VASP made r²SCAN+rVV10 single points on the same structures for 1099 steps of smaller fragments without spin. Its barriers differed from our DFT code's by a mean 0.004 eV (0.6% of their mean size), and by at most 0.03."], "outcome": "The top is a saddle that was converged on DFT's forces, with a negative curvature along its mode. DFT relaxations from its two sides gave the structures before and after it. Those could stop at 0.05 eV/Å, so either may be a shelf and no true minimum.", "top_above_the_reactants_eV": {"rev-vdW-DF2": 0.97, "r²SCAN+rVV10": 1.06, "optB88-vdW": 1.01, "RPBE": 0.99, "range": "0.09 eV, 9% of their mean size (0.09 eV without RPBE)"}, "reaction_energy_eV": {"rev-vdW-DF2": 0.01, "r²SCAN+rVV10": 0.05, "optB88-vdW": 0.04, "RPBE": -0.29, "range": "0.34 eV, of values near zero (0.04 eV without RPBE)", "signs": "differ, but only by RPBE's"}, "rates": {"about": "By transition-state theory, at kT/h over the highest in free energy of the top and the two sides, with no tunnelling, diffusion or count of equivalent paths. Where two fragments meet, a constant is per site, and is to be multiplied by both coverages. The adsorbate's atoms vibrate harmonically on a rigid slab, with imaginary modes and those under 50 cm⁻¹ raised to that, which understates the entropy of what is loosely bound.", "°C": [200, 300, 400], "forward": {"rev-vdW-DF2_zero_point_change_to_the_top_eV": -0.11, "rev-vdW-DF2_prefactor_over_the_top_at_300_°C_per_s": "3.3e+12", "log10_rate_constant_per_s": {"rev-vdW-DF2": [3.3, 5.0, 6.1], "r²SCAN+rVV10": [2.4, 4.2, 5.4], "optB88-vdW": [2.9, 4.6, 5.8], "RPBE": [3.2, 4.8, 6.0], "range": [0.9, 0.8, 0.7], "range_without_RPBE": [0.9, 0.8, 0.7]}}, "backward": {"rev-vdW-DF2_zero_point_change_to_the_top_eV": -0.13, "rev-vdW-DF2_prefactor_over_the_top_at_300_°C_per_s": "7.1e+11", "log10_rate_constant_per_s": {"rev-vdW-DF2": [3.0, 4.5, 5.6], "r²SCAN+rVV10": [2.5, 4.1, 5.2], "optB88-vdW": [2.9, 4.4, 5.5], "RPBE": [-0.3, 1.8, 3.3], "range": [3.3, 2.7, 2.3], "range_without_RPBE": [0.5, 0.4, 0.4]}}}, "in_rev-vdW-DF2": {"apart": {"CHC(O)CHCO*": "C to 2 Rh (×2); C to 1 Rh (×2); O to 1 Rh; O to 2 Rh", "O*": "O to 4 Rh", "CC(O)CHCO*": "C to 4 Rh; C to 1 Rh; C to 2 Rh; O to 2 Rh", "OH*": "O to 2 Rh"}, "along_the_path": {"before": {"eV_against_the_top_on_the_structures_mesh": -0.83, "parting_C1–H2_Å": 1.1, "forming_H2–O9_Å": 2.66, "bonded": "C to 2 Rh (×2); C to 1 Rh (×2); O to 1 Rh; O to 2 Rh (×2)"}, "top": {"eV_against_the_top_on_the_structures_mesh": 0.0, "parting_C1–H2_Å": 1.36, "forming_H2–O9_Å": 1.3, "bonded": "C to 2 Rh (×2); O to 1 Rh; C to 1 Rh; O to 2 Rh (×2)"}, "after": {"eV_against_the_top_on_the_structures_mesh": -0.89, "parting_C1–H2_Å": 2.92, "forming_H2–O9_Å": 0.98, "bonded": "C to 3 Rh; C to 2 Rh (×2); O to 1 Rh; C to 1 Rh; O to 2 Rh (×2)"}}, "at_the_top": {"bonds_to_the_slab_Å": {"C1–Rh(s)": [1.94, 2.02], "O4–Rh(s)": [2.13], "C5–Rh(s)": [2.18], "C7–Rh(s)": [2.03, 2.16], "O8–Rh(s)": [2.17, 2.18], "O9–Rh(s)": [1.98, 1.98]}, "own_bonds_Å": {"C1–H2": 1.36, "C1–C3": 1.48, "C3–O4": 1.29, "C3–C5": 1.46, "C5–H6": 1.09, "C5–C7": 1.44, "C7–O8": 1.32}, "bader_charge_e": -1.59, "bader_charges_e": {"C1": -0.4, "H2": 0.41, "C3": 0.75, "O4": -1.04, "C5": -0.08, "H6": 0.1, "C7": 0.48, "O8": -1.0, "O9": -0.82}, "work_function_eV": {"clean": 5.37, "with_it": 5.43}, "d_band_centre_of_the_bonded_atoms_when_clean_eV": -1.69, "largest_move_of_a_slab_atom_Å": 0.19, "wavenumbers_cm-1": "1573i 139 198 246 272 316 330 354 367 415 451 481 492 508 594 628 640 792 904 1008 1043 1137 1164 1269 1328 1334 3073", "structure_Å": "C1 0.00 0.00 1.40; H2 1.31 0.04 1.74; C3 -1.36 0.05 1.99; O4 -2.05 -1.02 2.20; C5 -1.88 1.40 2.18; H6 -2.65 1.64 2.92; C7 -1.10 2.36 1.46; O8 -1.12 3.67 1.62; O9 2.60 0.08 1.49; Rh(s) 0.22 -1.30 -0.02; Rh(s) 0.22 1.57 0.14; Rh(s) -2.49 -1.30 0.13; Rh(s) -2.53 1.48 0.11; Rh(s) -2.52 4.19 0.04; Rh(s) 0.30 4.21 0.06; Rh(s) 2.92 -1.29 0.10; Rh(s) 2.91 1.47 0.11"}}, "run_times": ["a search for a fragment's poses with the learned potential PET-MAD (88 atoms): 1,052 s on 16 vCPUs (Intel Xeon).", "a search for a step's saddles with the learned potential PET-MAD (89 atoms): 2,351 s on 16 vCPUs (Intel Xeon).", "rev-vdW-DF2 search for a saddle and its ends in our DFT code, with the learned potential PET-MAD choosing the steps (89 atoms): 1,626 s on 16 vCPUs (Intel Xeon).", "rev-vdW-DF2 relaxation of a slab in our DFT code (80 atoms): 67 s on 16 vCPUs (Intel Xeon).", "rev-vdW-DF2 single point on a slab in our DFT code, with a search for lower electronic states, 3 runs (80 to 89 atoms): 36 to 509 s each on 16 vCPUs (AMD EPYC).", "r²SCAN+rVV10 single point on a slab in our DFT code, with a search for lower electronic states, 2 runs (80 to 89 atoms): 157 to 220 s each on 16 vCPUs (AMD EPYC).", "optB88-vdW single point on a slab in our DFT code, with a search for lower electronic states, 2 runs (80 to 89 atoms): 78 to 129 s each on 16 vCPUs (AMD EPYC, Intel Xeon).", "RPBE single point on a slab in our DFT code, with a search for lower electronic states, 2 runs (80 to 89 atoms): 57 to 153 s each on 16 vCPUs (AMD EPYC, Intel Xeon).", "searches for saddles and their ends with a learned potential, and not DFT (89 atoms): 23 s on one shared H100.", "rev-vdW-DF2 force constants of an adsorbate by finite differences in our DFT code, 2 runs (89 atoms): 643 to 717 s each on 16 vCPUs (AMD EPYC, Intel Xeon)."]}